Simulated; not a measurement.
{"formula": "Ni3(BO3)2", "space_group": "Pnnm", "property": "electric field gradients and quadrupole couplings", "method": {"name": "r²SCAN+U (U = 2.4 eV on Ni)", "program": "our DFT code", "known_error": "In our tests on 74 crystals, none a known magnet or with a U, 83 quadrupole couplings lay typically 10% from the measured ones, but small ones can be far off, and in four salts with nearly degenerate d orbitals Fe's Mössbauer splittings were mostly 1.6 to 3 times too large."}, "notes": ["The gradients are for atoms at rest. Vzz is the tensor's principal value of largest size. A coupling is the size of eQVzz/h, for the isotope's tabulated quadrupole moment Q (Stone, IAEA, INDC(NDS)-0833, 2021). A site's number counts its element's sites in the structure's order.", "The gradients are those of the magnetic state, whose order, uneven filling of the orbitals or slight distortion can give a site a gradient or an asymmetry that the structure's symmetry forbids. Where it makes a site's atoms differ, the largest is given. An NQR line leaves out the hyperfine field of that order, which would split it.", "The remaining notes are on the crystal's structure and ground state.", "In our tests on oxides of divalent Mn or Ni, the gap in r²SCAN with a U was mostly too narrow, by up to 1.8 eV.", "r²SCAN+U can choose the wrong magnetic order, or give one to a crystal that really has none."], "caution": "Some of these results are doubtful; see the notes after them.", "structure": {"cell": {"a": 4.467, "b": 5.408, "c": 8.312}, "sites": [["Ni", "2a", 0, 0, 0], ["Ni", "4f", 0, 0.5, 0.1838], ["B", "4g", 0.4577, 0.254, 0], ["O", "4g", 0.2468, 0.6763, 0], ["O", "8h", 0.2007, 0.702, 0.3598]], "relaxed_in": "r²SCAN+U (U = 2.4 eV on Ni)", "starting_structure": "a measured one from the Crystallography Open Database"}, "values": {"sites": {"Ni1": {"Vzz_1e21_V_per_m2": 0.63, "asymmetry": 0.06, "isotope": "61Ni", "quadrupole_coupling_size_MHz": 2.46, "highest_NQR_line_MHz": 1.23}, "Ni2": {"Vzz_1e21_V_per_m2": 2.37, "asymmetry": 0.39, "isotope": "61Ni", "quadrupole_coupling_size_MHz": 9.3, "highest_NQR_line_MHz": 4.77}, "B": {"Vzz_1e21_V_per_m2": 2.91, "asymmetry": 0.02, "Vzz_axis": "at 87° to its shortest bond (to O)", "isotope": "11B", "quadrupole_coupling_size_MHz": 2.86, "highest_NQR_line_MHz": 1.43}, "O1": {"Vzz_1e21_V_per_m2": -6.27, "asymmetry": 0.67, "isotope": "17O", "quadrupole_coupling_size_MHz": 3.88, "highest_NQR_line_MHz": 1.08}, "O2": {"Vzz_1e21_V_per_m2": -4.69, "asymmetry": 0.74, "isotope": "17O", "quadrupole_coupling_size_MHz": 2.9, "highest_NQR_line_MHz": 0.8}}}, "ground_state": {"method": "r²SCAN+U", "program": "our DFT code", "energy_above_hull_meV_per_atom": 0, "magnetic_order": "antiferromagnetic"}, "notes_on_the_results": {"notes": ["By Löwdin's projections, B's p orbital along the axis of Vzz holds 0.53 electrons, and the two across it 0.65 each on average. These counts move charge from anions to cations, so they compare only between sites with like neighbours, and to about 0.03 electron. So small an imbalance says little about the gradient.", "The gradient at Ni1 and Ni2 is less sure than the known error says. In our repeats of gradients over 0.3 × 10²¹ V/m² that passed our other checks, our DFT code's and VASP's sizes differed by over a quarter at 17 of 48 sites of Ni and 12 of 44 of Ir, against 4% of all others."]}, "run_times": {"this_property": ["Our DFT code, r²SCAN+U single point with electric field gradients (44 atoms, 120 k-points, spin-polarised): 51 s on 16 vCPUs (AMD EPYC).", "Our DFT code, r²SCAN+U single point (44 atoms, 120 k-points, spin-polarised): 63 s on 16 vCPUs (AMD EPYC).", "Together these used 30 vCPU-minutes."]}}